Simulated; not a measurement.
{"formula": "La2Ga3Al3", "space_group": "Pm", "property": "Bader charges", "method": {"name": "r²SCAN, with Bader's analysis of the density", "program": "our DFT code", "known_error": "In our tests on over 100 crystals, our DFT code's and VASP's mean charges of an element differed by 0.01 e in the median, and by about 0.3 e at most, in perchlorates, where our DFT code's match a calculation with all the electrons."}, "notes": ["Sites are numbered by element in the order of the structure's list, and are given only where an element's atoms differ by 0.05 e or more.", "A Bader charge is not an oxidation state: in a salt it's usually smaller, and in an alloy it also counts how the atoms share the space.", "Our own script averages the atoms' charges, and gives any maximum of the density on a bond between two like atoms of a non-metal or metalloid to those atoms.", "Electrons between the atoms, as in an electride, count as an atom's unless the density has a maximum there."], "values": {"mean_charges_e": {"La": 1.33, "Ga": -0.92, "Al": 0.03}, "charges_of_unlike_sites_e": {"Ga1": -1.03, "Ga2": -0.81, "Ga3": -0.93, "Al1": 0.05, "Al2": -0.1, "Al3": 0.16}, "mean_basin_volumes_Å3": {"La": 23.8, "Ga": 23.5, "Al": 19.2}}, "structure": {"cell": {"a": 6.698, "b": 4.516, "c": 6.702, "beta": 119.83}, "sites": [["La", "1a", 0, 0, 0], ["La", "1b", 0.3336, 0.5, 0.6693], ["Ga", "1a", 0.5298, 0, 0.0561], ["Ga", "1a", 0.945, 0, 0.468], ["Ga", "1b", 0.8032, 0.5, 0.6154], ["Al", "1a", 0.5371, 0, 0.4656], ["Al", "1b", 0.3948, 0.5, 0.2022], ["Al", "1b", 0.8023, 0.5, 0.2068]], "relaxed_in": "r²SCAN", "starting_structure": "a calculated one from the Open Quantum Materials Database"}, "ground_state": {"method": "r²SCAN", "program": "our DFT code", "energy_above_hull_meV_per_atom": 47, "magnetic_order": "none"}, "run_times": {"this_property": ["Our DFT code, r²SCAN single point with Bader charges (8 atoms, 480 k-points): 16 s on 16 vCPUs (AMD EPYC)."]}}